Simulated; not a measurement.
{"formula": "SnSO4", "space_group": "Pnma", "property": "dielectric response", "method": {"name": "r²SCAN perturbation theory for the field, and r²SCAN+rVV10 finite displacements for the vibrations, at 0 K", "program": "dft", "known_error": "In our tests against measurements, in r²SCAN, electronic permittivities of main-group and closed-shell compounds were typically 4% too high (65 crystals), and static ones under 20 were 4% off (85, mostly measured at room temperature)."}, "notes": ["The indices and the reflectance, at normal incidence, hold well below the gap and above the vibrations, and the polarisability is by Clausius and Mossotti's relation. A single permittivity is a mean over directions, and the single index and the reflectance follow from the mean electronic permittivity. The principal indices are listed lowest first, and the birefringence is their spread.", "Tensors have x along a and y in the plane of a and b, and a Born tensor is that of the atom at its site's listed position, with a row for each direction of the field. An element's sites are numbered in the structure's order.", "The listed frequencies are harmonic, at Γ and transverse, with each degenerate set given once. Stability away from Γ wasn't calculated.", "The values leave out spin–orbit coupling.", "The remaining notes are on the crystal's structure and ground state.", "The gap in r²SCAN+rVV10 is typically 20 to 30% too narrow, by our tests."], "values": {"static_permittivity": 14.9, "electronic_permittivity": 3.4, "ionic_permittivity": 11.5, "refractive_index": 1.84, "principal_refractive_indices": [1.814, 1.832, 1.883], "birefringence": 0.069, "reflectance_below_the_gap": 0.088, "electronic_polarisability_Å3_per_formula_unit": 8.78, "static_permittivity_tensor": [[11.1, 0, 0], [0, 19.2, 0], [0, 0, 14.5]], "electronic_permittivity_tensor": [[3.36, 0, 0], [0, 3.54, 0], [0, 0, 3.29]], "born_charges_e": [{"site": "Sn", "mean": 3.25, "tensor": [[3.26, 0, -0.34], [0, 3.28, 0], [-0.44, 0, 3.21]]}, {"site": "S", "mean": 4.05, "tensor": [[3.82, 0, 0.59], [0, 4.73, 0], [-0.47, 0, 3.61]]}, {"site": "O1", "mean": -1.86, "tensor": [[-1.46, 0, 0.91], [0, -1.26, 0], [0.84, 0, -2.87]]}, {"site": "O2", "mean": -1.61, "tensor": [[-2.3, 0, 0.68], [0, -1.31, 0], [0.45, 0, -1.24]]}, {"site": "O3", "mean": -1.91, "tensor": [[-1.66, 0.58, -0.11], [0.74, -2.72, 0.49], [-0.05, 0.63, -1.36]]}], "infrared_active_frequencies_cm-1": [75, 78, 79, 103, 113, 155, 158, 159, 218, 225, 271, 421, 453, 466, 574, 575, 576, 643, 655, 973, 980, 1015, 1025, 1059, 1171, 1240], "permittivity_that_each_adds": [0.82, 3.5, 2.66, 0.06, 0.1, 0.89, 0.86, 0.61, 0.51, 0.44, 0.12, 0.02, 0.0, 0.07, 0.07, 0.01, 0.05, 0.06, 0.0, 0.02, 0.01, 0.21, 0.28, 0.01, 0.13, 0.0], "other_optical_frequencies_cm-1": [36, 42, 50, 58, 60, 89, 104, 107, 109, 112, 115, 135, 141, 156, 163, 169, 169, 213, 220, 230, 235, 270, 422, 429, 445, 451, 460, 574, 583, 587, 587, 588, 632, 661, 979, 984, 1019, 1026, 1030, 1044, 1048, 1172, 1189], "highest_polar_longitudinal_frequency_cm-1": 1245}, "structure": {"cell": {"a": 8.75, "b": 5.339, "c": 7.093}, "sites": [["Sn", "4c", 0.2153, 0.25, 0.2167], ["S", "4c", 0.0775, 0.25, 0.6767], ["O", "4c", 0.2014, 0.25, 0.5317], ["O", "4c", 0.4244, 0.25, 0.9036], ["O", "8d", 0.1002, 0.0229, 0.7963]], "relaxed_in": "r²SCAN+rVV10", "starting_structure": "a calculated one from the Materials Project"}, "ground_state": {"method": "r²SCAN+rVV10", "program": "dft", "energy_above_hull_meV_per_atom": 54, "magnetic_order": "none"}, "notes_on_the_results": {"notes": ["Light that passes straight through the layers has indices of 1.814 and 1.883, which differ by 0.069.", "For a field straight across the layers the static permittivity is 11.1. Of the 11.5 that the ions add to the mean permittivity, 3.50 comes from the vibration at 78 cm⁻¹ (kinetic energy 69% O and 24% Sn) and 2.66 from that at 79 cm⁻¹ (60% O, 29% Sn and 10% S). The lowest vibration that adds 0.1 or more is at 75 cm⁻¹ (76% Sn and 21% O), and adds 0.82. The polar vibrations' mean frequency, weighted by what each adds and taken over inverse squares, is 95 cm⁻¹.", "The lowest optical vibration's kinetic energy is 80% Sn and 14% O, and the highest one's 55% O and 45% S.", "The structure's symmetry forbids piezoelectricity.", "The remaining notes are on the crystal's structure and ground state.", "The crystal's relaxation began in space group P2_1/c with 24 atoms in the primitive cell, and ended within 0.03 Å of the higher symmetry of space group Pnma."]}, "run_times": {"this_property": ["r²SCAN+rVV10 finite-difference Γ-point phonons with their ground state (24 atoms, 36 k-points): 4.1 min on 16 vCPUs (AMD EPYC).", "r²SCAN DFPT permittivity and Born charges with their ground state (24 atoms, 36 k-points, further k-points of its own for the field's response): 22 s on 16 vCPUs (AMD EPYC).", "Together these used 72 vCPU-minutes."]}}